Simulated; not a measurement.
{"formula": "LaPd3", "space_group": "Pm-3m", "property": "an error bar on a formation energy", "method": {"name": "BEEF-vdW's ensemble, starting from the crystal as relaxed in r²SCAN", "program": "VASP 6.6.1", "settings": {"compare": "elements"}, "run_in": "BEEF-vdW", "as_run": ["Energies in BEEF-vdW, by VASP. Each spread is one standard deviation over its ensemble of functionals, with the structures and densities held.", "The crystal was relaxed again in BEEF-vdW, without spin, as its ground state had no moments, and its volume grew by 5.2%."], "by_quantity": ["formation energy: BEEF-vdW, with its ensemble's spread"], "in_general": "The crystal, its elements and competing phases are relaxed in BEEF-vdW, a trained functional with an ensemble of variants (Wellendorff et al., 2012). Of our 124 nonmagnetic compounds, 65% had a measured enthalpy within one spread. BEEF-vdW's formation enthalpies were 0.18 eV per atom too shallow for insulators, 0.12 for carbides, nitrides and borides, and about right for intermetallics. The spread misses errors that all variants share, as in NiO. VASP gives the energies, their parts, forces and stresses, and ASE makes the ensemble's members from the parts. Our own scripts step the structures to their minima, take differences between phases, and work out the members' spread and shares."}, "notes": ["Energies in BEEF-vdW, by VASP. Each spread is one standard deviation over its ensemble of functionals, with the structures and densities held.", "It wasn't set against any competing phase."], "values": {"formation_energy_in_BEEF-vdW_in_eV_per_atom": -0.833, "spread_of_the_formation_energy_over_BEEF-vdW's_ensemble_in_eV_per_atom": 0.083}, "structure": {"cell": {"a": 4.201}, "sites": [["La", "1a", 0, 0, 0], ["Pd", "3c", 0, 0.5, 0.5]], "relaxed_in": "r²SCAN", "starting_structure": "a measured one from the Crystallography Open Database"}, "notes_on_the_results": {"notes": ["The crystal was relaxed again in BEEF-vdW, without spin, as its ground state had no moments, and its volume grew by 5.2%.", "Formation energy: −0.833 eV per atom, with a spread of 0.083, from double hcp La (space group P6_3/mmc) and fcc Pd (space group Fm-3m, ferromagnetic in BEEF-vdW, unlike the real metal)."], "on_the_method": {"uncertainty_of_the_calculation": {"formation energy": "0.08 eV per atom"}}}, "run_times": {"this_calculation": ["VASP, BEEF-vdW single point (4 atoms, 54 k-points, light settings): 11 s on 16 vCPUs (Intel Xeon).", "The learned potential PET-OMat, finite-difference Hessian to precondition DFT's relaxation, 2 runs (4 atoms): 11 to 13 s each on 4 vCPUs (AMD EPYC).", "VASP, BEEF-vdW relaxation, 2 runs (4 atoms): 66 s (256 k-points, 4 steps) and 2.0 min (1,458 k-points, 3 steps) on 16 vCPUs (Intel Xeon).", "VASP, BEEF-vdW single point with its error ensemble, 3 runs: from 43 s (4 atoms, 1,458 k-points) to 2.0 min (4 atoms, 980 k-points) on 16 vCPUs, summing to 3.5 min.", "Together these used 1.8 vCPU-hours."]}}